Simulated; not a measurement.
{"series": "XPS lines: the passivants of one O vacancy (at O79, a vacancy of O) in a stack of amorphous Al₂O₃ on amorphous InGaZnO₄, by the passivant", "what_changes": "the passivant. The atom with the hole differs too, as each member says", "about": "These values are gathered from the members' own records, and the series may have further members that aren't given here. A pair of members is compared in the methods that have both. The methods disagree on it if two put it in opposite orders, each by more than any stated margin, and it's otherwise too close to tell if one is within that margin. Signs are counted likewise. A percentage is null where the mean size is within the margin. Agreement between methods doesn't show that they're right.", "quantities": [{"quantity": "the change that the defect makes in an atom's Al 2p binding energy, in eV, with the defect in charge 0", "methods_and_checks": ["XPS binding energies by ΔSCF in VASP 6.6.1, with plane waves to 420 eV and PAW potentials, in the screened hybrid HSE06, the meta-GGA r²SCAN and the GGA PBEsol, each self-consistent. A binding energy is the total energy with one core electron taken from one atom, less the ground state's, with the atoms held. The valence electrons relax about the hole. The hole is spherical and has no spin, and the other core electrons are frozen, so there are no multiplets, spin–orbit splittings, satellites or widths. The structures were relaxed beforehand in our DFT code's HSE06. The runs have the one k-point (¼, ¼, ¼). The electron leaves the cell, and the hole's periodic images are removed by this study's own solution of Komsa and Pasquarello's model, with the layers' calculated optical permittivities. That leaves a lone hole at its nearest interface, with the thick layer on each side going on for ever, and with any layer of under 8.5 Å between them as it is. No layer has free carriers. The defect has the lowest form that a search found near its site, from starts that were built by rule or proposed by learned potentials. It's named as it was built, and its bonds show what it became. Only a few of the added and near atoms have a hole. Most near ones were picked for a bond to an added atom or for the largest change of their potential in our DFT code, so they aren't typical. Each charge has the spin that a search for lower electronic states found in our DFT code, and keeps it with the hole. Of the charges that stayed at the defect, those given are up to three that HSE06 has lowest as the Fermi level crosses the upper half of the gap of amorphous InGaZnO₄, with the one at its top, and the neutral one of a bare O vacancy. None under −4 was tried, and those over +4 only for some impurities and added protons. The defect's own images are removed by that model too, with static permittivities, and its cell is lined up with the clean stack at the far atoms. Each binding energy is calculated as a difference from the same line in a gas, and put on an absolute scale by the measured Al 2p at 79.33 eV in Al(C₅H₇O₂)₃ (as given in Schaaf, Lawrence Berkeley Laboratory preprint LBL-4176, 1975, on an old scale that is probably about 0.2 eV low). A shift uses no measured value. The valence edge of amorphous InGaZnO₄ is its bulk's, at the layer's middle in the clean stack, in each functional's own bands, and a crystal's includes spin–orbit coupling. Its distance from this cell's last filled level is our DFT code's, with r²SCAN's for PBEsol. A measurement from the Fermi level is higher by that level's height over the edge. Against measurements, this study's HSE06 values (r²SCAN's at metals) were off on average by 0.32 eV (28.4%) in 55 shifts of atoms at interfaces or defects (with the right sign in 50 of the 51 of 0.3 eV or more), 0.33 eV (12.1%) in 16 shifts between layers (with the right sign in 16 of the 16 of 0.3 eV or more) and 0.42 eV (42% of a typical shift of 1 eV) in 38 lines counted from another element's or from a metal's Fermi level. Our marks are 25% with nine right signs in ten for each of the first two groups, and 0.5 eV for the third. By those, the first misses. Without GeO₂'s values, whose miss led us to change Ge's PAW file, the first group was 0.29 eV (26.6%) off, and the first misses. 49 more measured values have no calculated one. A measured peak's assignment to a bonding is itself often inferred, and some were measured on another shell, as Ga's and Ge's 3d. As a test of the frozen core, HSE06's shifts between gas molecules were set against all-electron ΔSCF in PySCF: Al 2p was, on average over 2 shifts, 0.15 eV (12%) off. Each value is one atom's, in one small model, and atoms of one bonding differ by a few tenths of an eV in a glass. The core is frozen but for the hole."], "members": [{"member": "a vacancy of O, with 2 F (built at O79), 5.6 Å into the amorphous Al₂O₃ from interface 2: Al154, bonded to the added F, with bonds to four O and one F", "HSE06": 0.5, "r²SCAN": 0.49, "PBEsol": 0.45}, {"member": "a vacancy of O, with S (built at O79), 5.3 Å into the amorphous Al₂O₃ from interface 1: Al154, bonded to the added S, with bonds to four O and one S", "HSE06": -0.31, "r²SCAN": -0.31, "PBEsol": -0.32}], "agreement": {"margin": 0.1, "all methods": {"on_each_member's_sign": {"agree": 2, "disagree": 0}, "on_each_pair's_order": {"agree": 1, "disagree": 0}}, "r²SCAN against HSE06": {"on_each_member's_sign": {"agree": 2, "disagree": 0}, "on_each_pair's_order": {"agree": 1, "disagree": 0}, "mean_difference": -0.005, "mean_absolute_difference_as_percent_of_the_mean_size": 1.2, "mean_absolute_difference_in_changes_between_members_as_percent_of_their_mean_size": 1.2}, "PBEsol against HSE06": {"on_each_member's_sign": {"agree": 2, "disagree": 0}, "on_each_pair's_order": {"agree": 1, "disagree": 0}, "mean_difference": -0.03, "mean_absolute_difference_as_percent_of_the_mean_size": 7.4, "mean_absolute_difference_in_changes_between_members_as_percent_of_their_mean_size": 4.9}}}, {"quantity": "the change that the defect makes in an atom's O 1s binding energy, in eV, with the defect in charge 0", "methods_and_checks": ["XPS binding energies by ΔSCF in VASP 6.6.1, with plane waves to 420 eV and PAW potentials, in the screened hybrid HSE06, the meta-GGA r²SCAN and the GGA PBEsol, each self-consistent. A binding energy is the total energy with one core electron taken from one atom, less the ground state's, with the atoms held. The valence electrons relax about the hole. The hole is spherical and has no spin, and the other core electrons are frozen, so there are no multiplets, spin–orbit splittings, satellites or widths. The structures were relaxed beforehand in our DFT code's HSE06. The runs have the one k-point (¼, ¼, ¼). The electron leaves the cell, and the hole's periodic images are removed by this study's own solution of Komsa and Pasquarello's model, with the layers' calculated optical permittivities. That leaves a lone hole at its nearest interface, with the thick layer on each side going on for ever, and with any layer of under 8.5 Å between them as it is. No layer has free carriers. The defect has the lowest form that a search found near its site, from starts that were built by rule or proposed by learned potentials. It's named as it was built, and its bonds show what it became. Only a few of the added and near atoms have a hole. Most near ones were picked for a bond to an added atom or for the largest change of their potential in our DFT code, so they aren't typical. Each charge has the spin that a search for lower electronic states found in our DFT code, and keeps it with the hole. Of the charges that stayed at the defect, those given are up to three that HSE06 has lowest as the Fermi level crosses the upper half of the gap of amorphous InGaZnO₄, with the one at its top, and the neutral one of a bare O vacancy. None under −4 was tried, and those over +4 only for some impurities and added protons. The defect's own images are removed by that model too, with static permittivities, and its cell is lined up with the clean stack at the far atoms. Each binding energy is calculated as a difference from the same line in a gas, and put on an absolute scale by the measured O 1s at 539.9 eV in H₂O (as given in Huang, J. Chem. Theory Comput., 20, 7990, 2024). A shift uses no measured value. The valence edge of amorphous InGaZnO₄ is its bulk's, at the layer's middle in the clean stack, in each functional's own bands, and a crystal's includes spin–orbit coupling. Its distance from this cell's last filled level is our DFT code's, with r²SCAN's for PBEsol. A measurement from the Fermi level is higher by that level's height over the edge. Against measurements, this study's HSE06 values (r²SCAN's at metals) were off on average by 0.32 eV (28.4%) in 55 shifts of atoms at interfaces or defects (with the right sign in 50 of the 51 of 0.3 eV or more), 0.33 eV (12.1%) in 16 shifts between layers (with the right sign in 16 of the 16 of 0.3 eV or more) and 0.42 eV (42% of a typical shift of 1 eV) in 38 lines counted from another element's or from a metal's Fermi level. Our marks are 25% with nine right signs in ten for each of the first two groups, and 0.5 eV for the third. By those, the first misses. Without GeO₂'s values, whose miss led us to change Ge's PAW file, the first group was 0.29 eV (26.6%) off, and the first misses. 49 more measured values have no calculated one. A measured peak's assignment to a bonding is itself often inferred, and some were measured on another shell, as Ga's and Ge's 3d. Of the shifts in the first two groups, O's 12 were 0.50 eV (32.1%) off. As a test of the frozen core, HSE06's shifts between gas molecules were set against all-electron ΔSCF in PySCF: O 1s was, on average over 15 shifts, 0.02 eV (1%) off. Each value is one atom's, in one small model, and atoms of one bonding differ by a few tenths of an eV in a glass. The core is frozen but for the hole."], "members": [{"member": "a vacancy of O, with 2 F (built at O79), 5.6 Å into the amorphous Al₂O₃ from interface 2: O217, 1.9 Å from the defect's centre, with bonds to three Al", "HSE06": 0.59, "r²SCAN": 0.59, "PBEsol": 0.53}, {"member": "a vacancy of O, with S (built at O79), 5.3 Å into the amorphous Al₂O₃ from interface 1: O205, 2.9 Å from the defect's centre, with bonds to three Al", "HSE06": -0.24, "r²SCAN": -0.25, "PBEsol": -0.24}], "agreement": {"margin": 0.1, "all methods": {"on_each_member's_sign": {"agree": 2, "disagree": 0}, "on_each_pair's_order": {"agree": 1, "disagree": 0}}, "r²SCAN against HSE06": {"on_each_member's_sign": {"agree": 2, "disagree": 0}, "on_each_pair's_order": {"agree": 1, "disagree": 0}, "mean_difference": -0.005, "mean_absolute_difference_as_percent_of_the_mean_size": 1.2, "mean_absolute_difference_in_changes_between_members_as_percent_of_their_mean_size": 1.2}, "PBEsol against HSE06": {"on_each_member's_sign": {"agree": 2, "disagree": 0}, "on_each_pair's_order": {"agree": 1, "disagree": 0}, "mean_difference": -0.03, "mean_absolute_difference_as_percent_of_the_mean_size": 7.2, "mean_absolute_difference_in_changes_between_members_as_percent_of_their_mean_size": 7.2}}}]}